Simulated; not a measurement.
{"material": "amorphous Ti₉₂Hf₈ oxide", "family": "optical oxide films and glasses", "design": {"base": "Ti", "second": "Hf", "second_percent": 8, "third": null, "third_percent": 0, "fourth": null, "fourth_percent": 0}, "nominal_atomic_percent": {"Hf": 2.67, "O": 66.67, "Ti": 30.67}, "method": "One cell of this glass, which learned potentials quenched from the melt and DFT then relaxed. One cell's values scatter about the glass's. Springs kept the hot anions from pairing. So fast a quench leaves more disorder than a real glass has, and the composition may really crystallise or unmix. VASP then calculated the cells in r²SCAN+rVV10 at one k-point, without spin. A learned potential proposes how the ions follow a strain or a field, and directions in which it slides are pinned. That can leave one cell's modulus a fifth too high. The moduli are Voigt's averages, an upper bound. Neighbours are counted within 1.32 times the cation's usual distance to its three nearest anions, and their means are over the cations. The mean bond length averages each kind of bond's median. The formation energy is from the elements' crystals and molecules, with no correction. The electrons' responses are plain r²SCAN's. The spectrum is of independent electrons on a finer mesh, with the empty bands raised by HSE06's shift. Tauc's line is fitted where α is 30,000 to 200,000 per cm, and no gap is given where it ends well below the cells' lowest transitions. The index is at 633 nm, from ε∞ in a finite field, with that spectrum's dispersion.", "check_against_measurements": {"summary": "Against measurements on dense films and bulk glasses of oxides and oxynitrides, this method's mean error, and its root-mean-square error in a change, were: density 1% low and 5% (45 cases); Young's modulus 18% low and 21% (29 cases); index 1% high and 3% (34 cases); dielectric constant κ 3% low and 37% (76 cases); Tauc gap 13% low and 23% (31 cases, and 1 with no value). Over amorphous materials of all sorts, they were 1% high and 2% for 50 bond lengths, and 1% high and 13% for 53 coordination numbers. No formation energy or thermal conductivity was compared.", "properties": {"density": {"bar": "met", "least_change_taken_as_resolved": "12%"}, "Young's modulus": {"bar": "missed, with an error in a change of 21% (23% among films), against a bar of 11% and 64% for predicting no change", "least_change_taken_as_resolved": "26%"}, "refractive index": {"bar": "missed, with an error in a change of 4.1% among films, against a bar of 3.5% and 19% for predicting no change", "least_change_taken_as_resolved": "7%"}, "dielectric constant κ": {"bar": "missed, with an error in a change of 37% (45% among films), against a bar of 15% and 90% for predicting no change", "least_change_taken_as_resolved": "57%"}, "Tauc gap": {"bar": "missed, with an error in a change of 23%, against a bar of 9% and 39% for predicting no change", "least_change_taken_as_resolved": "26%"}, "mean bond length": {"bar": "missed, with an error in a change of 2.7% among films, against a bar of 2% and 22% for predicting no change", "least_change_taken_as_resolved": "4%"}, "mean coordination number": {"bar": "missed, with an error in a change of 13% (15% among films), against a bar of 10% and 69% for predicting no change", "least_change_taken_as_resolved": "17%"}}}, "atoms_in_the_cell": {"Hf": 3, "O": 68, "Ti": 31}, "density_g_per_cm3": 4.372, "youngs_modulus_gpa": 121.18, "mean_coordination": 5.706, "mean_bond_length_angstrom": 1.955, "formation_energy_ev_per_atom": -3.303, "static_dielectric_constant": 31.853, "refractive_index": 2.381, "tauc_gap_ev": 3.951, "bulk_modulus_gpa": 108.901, "shear_modulus_gpa": 46.092, "electronic_dielectric_constant": 5.328, "hse06_gap_between_levels_at_gamma_ev": 3.904, "failures": [], "structure_from_the_learned_potential": {"cubic_cell_side_angstrom": 10.563, "positions_angstrom": {"Hf": [[6.211, 9.752, 8.366], [3.551, 4.544, 4.667], [3.493, 0.351, 1.819]], "O": [[7.336, 5.38, 9.609], [6.832, 5.301, 2.099], [7.747, 10.36, 2.036], [2.291, 3.142, 4.043], [4.328, 9.82, 9.045], [4.384, 6.157, 9.987], [8.656, 4.024, 0.865], [9.847, 0.757, 7.752], [1.373, 1.78, 9.391], [0.013, 4.33, 2.741], [5.776, 0.774, 6.975], [6.655, 1.969, 0.788], [1.773, 5.657, 4.709], [6.479, 0.069, 4.472], [8.204, 4.439, 4.039], [0.775, 0.335, 5.57], [2.51, 4.521, 1.099], [5.32, 3.92, 0.497], [9.377, 6.318, 8.6], [3.952, 6.767, 4.483], [1.373, 3.305, 7.088], [3.997, 1.502, 10.523], [3.482, 5.012, 6.753], [0.076, 3.913, 9.594], [3.227, 1.344, 7.789], [6.943, 2.755, 6.027], [10.435, 3.376, 5.123], [6.811, 7.411, 0.735], [4.802, 4.356, 3.152], [4.46, 3.034, 5.792], [10.378, 9.239, 1.634], [9.818, 5.718, 5.77], [4.889, 9.561, 1.496], [3.036, 9.2, 3.227], [9.64, 0.834, 0.151], [3.762, 0.567, 5.13], [7.058, 8.001, 8.553], [8.776, 1.313, 5.416], [6.932, 9.743, 10.356], [4.556, 6.604, 1.909], [2.879, 4.014, 9.105], [8.791, 9.4, 4.605], [6.439, 7.996, 3.521], [9.877, 1.305, 2.914], [9.066, 6.862, 3.234], [8.974, 3.001, 7.646], [7.855, 10.073, 6.986], [7.867, 7.419, 5.964], [4.624, 1.799, 2.672], [1.67, 9.478, 8.374], [7.181, 2.281, 3.299], [7.659, 4.893, 6.805], [5.233, 3.315, 8.261], [5.688, 6.054, 7.606], [1.292, 6.246, 7.431], [5.65, 5.444, 5.194], [1.807, 7.067, 2.087], [5.549, 8.62, 6.338], [1.785, 0.691, 3.038], [9.793, 6.276, 0.918], [2.024, 10.427, 0.49], [2.34, 8.635, 5.584], [3.453, 7.492, 7.615], [1.952, 6.55, 9.905], [10.366, 8.451, 6.505], [0.518, 7.985, 3.981], [7.065, 1.258, 9.019], [1.101, 2.336, 1.382]], "Ti": [[9.757, 10.265, 6.191], [2.783, 0.144, 9.204], [10.517, 7.578, 2.174], [5.428, 2.473, 9.955], [6.976, 8.92, 5.1], [7.832, 0.671, 0.262], [2.394, 7.638, 3.85], [0.881, 4.966, 6.093], [9.27, 5.199, 10.073], [8.922, 5.0, 2.359], [5.833, 3.031, 2.261], [2.248, 10.377, 4.644], [9.486, 7.402, 5.028], [8.211, 0.842, 3.647], [1.563, 8.139, 7.198], [5.68, 6.17, 3.256], [0.36, 0.468, 1.386], [3.331, 3.063, 7.532], [0.673, 2.788, 3.393], [7.735, 6.531, 7.891], [3.034, 5.912, 8.621], [8.673, 3.789, 5.575], [0.111, 2.41, 8.153], [4.714, 6.989, 6.362], [5.915, 4.33, 6.713], [6.053, 5.826, 0.282], [7.845, 1.476, 7.237], [5.376, 1.33, 5.378], [6.516, 8.95, 1.605], [1.591, 3.323, 10.5], [2.971, 6.183, 0.862]]}}, "structure_relaxed_by_dft": {"cubic_cell_side_angstrom": 10.567, "positions_angstrom": {"Hf": [[6.225, 9.757, 8.374], [3.553, 4.553, 4.666], [3.493, 0.342, 1.831]], "O": [[7.337, 5.377, 9.608], [6.85, 5.318, 2.098], [7.75, 10.37, 2.041], [2.286, 3.151, 4.073], [4.338, 9.826, 9.055], [4.382, 6.147, 9.979], [8.667, 4.013, 0.865], [9.851, 0.758, 7.767], [1.377, 1.79, 9.407], [0.005, 4.335, 2.757], [5.786, 0.782, 6.991], [6.631, 1.943, 0.797], [1.773, 5.684, 4.725], [6.493, 0.077, 4.49], [8.217, 4.459, 4.044], [0.764, 0.343, 5.566], [2.541, 4.508, 1.092], [5.338, 3.92, 0.509], [9.386, 6.311, 8.598], [3.954, 6.774, 4.487], [1.376, 3.296, 7.085], [3.998, 1.516, 10.535], [3.502, 5.011, 6.753], [0.08, 3.91, 9.59], [3.207, 1.333, 7.775], [6.942, 2.755, 6.036], [10.431, 3.374, 5.125], [6.8, 7.411, 0.735], [4.816, 4.341, 3.156], [4.468, 3.047, 5.798], [10.388, 9.252, 1.64], [9.823, 5.732, 5.762], [4.89, 9.555, 1.502], [3.032, 9.212, 3.232], [9.648, 0.856, 0.146], [3.769, 0.576, 5.141], [7.059, 8.0, 8.548], [8.779, 1.314, 5.431], [6.946, 9.752, 10.356], [4.567, 6.57, 1.905], [2.877, 4.018, 9.09], [8.794, 9.409, 4.614], [6.441, 8.006, 3.513], [9.897, 1.291, 2.932], [9.075, 6.868, 3.23], [8.987, 3.015, 7.633], [7.861, 10.082, 6.998], [7.868, 7.428, 5.956], [4.636, 1.775, 2.688], [1.672, 9.492, 8.37], [7.198, 2.272, 3.301], [7.652, 4.906, 6.799], [5.235, 3.313, 8.264], [5.682, 6.062, 7.597], [1.296, 6.237, 7.43], [5.653, 5.445, 5.184], [1.807, 7.055, 2.1], [5.548, 8.629, 6.334], [1.8, 0.702, 3.044], [9.782, 6.277, 0.901], [2.027, 10.454, 0.486], [2.338, 8.642, 5.585], [3.445, 7.494, 7.623], [1.942, 6.553, 9.918], [10.376, 8.453, 6.497], [0.513, 8.005, 3.969], [7.083, 1.265, 9.028], [1.09, 2.352, 1.401]], "Ti": [[9.759, 10.267, 6.205], [2.792, 0.146, 9.2], [10.522, 7.582, 2.165], [5.436, 2.473, 9.955], [6.964, 8.918, 5.089], [7.838, 0.679, 0.264], [2.383, 7.646, 3.857], [0.866, 4.965, 6.087], [9.264, 5.189, 10.078], [8.925, 5.006, 2.361], [5.835, 3.018, 2.27], [2.246, 10.394, 4.654], [9.49, 7.419, 5.023], [8.227, 0.831, 3.652], [1.569, 8.138, 7.207], [5.694, 6.164, 3.265], [0.361, 0.475, 1.376], [3.322, 3.056, 7.521], [0.675, 2.783, 3.395], [7.745, 6.528, 7.892], [3.021, 5.908, 8.63], [8.666, 3.787, 5.579], [0.108, 2.402, 8.156], [4.704, 7.0, 6.362], [5.903, 4.342, 6.722], [6.046, 5.817, 0.286], [7.84, 1.475, 7.233], [5.382, 1.338, 5.384], [6.524, 8.957, 1.592], [1.591, 3.317, 10.506], [2.978, 6.178, 0.859]]}}, "run_times": ["melt and quench on the learned potential PET-MAD-S 1.6 (with VASP's single points, to correct its pressure), 6 runs (99 to 102 atoms): 7,616 to 8,201 s each on 4 vCPUs (AMD EPYC).", "r²SCAN+rVV10 relaxation in VASP, 6 runs (99 to 102 atoms): 406 to 2,231 s each on 16 vCPUs (AMD EPYC).", "r²SCAN response to a field in VASP, 4 runs (99 to 102 atoms): 1,002 to 2,560 s each on 16 vCPUs (AMD EPYC, Intel Xeon).", "r²SCAN+rVV10 force constants in VASP, 4 runs (99 to 102 atoms): 682 to 906 s each on 16 vCPUs (AMD EPYC, Intel Xeon).", "r²SCAN+rVV10 elastic constants in VASP, 6 runs (99 to 102 atoms): 936 to 3,111 s each on 16 vCPUs (AMD EPYC, Intel Xeon).", "HSE06 levels in VASP, 4 runs (99 to 102 atoms): 179 to 318 s each on 16 vCPUs (AMD EPYC, Intel Xeon).", "r²SCAN optical spectrum in VASP, 4 runs (99 to 102 atoms): 873 to 1,108 s each on 16 vCPUs (AMD EPYC)."]}